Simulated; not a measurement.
{"formula": "GdSi", "space_group": "Pnma", "property": "relaxed structure and ground state", "method": {"name": "PBEsol", "program": "VASP 6.6.1", "in_general": "The crystal is relaxed with density functional theory in VASP, a plane-wave PAW code, using PBEsol, a GGA functional, with spin. DFT starts from a learned potential's guess (PET-MAD or PET-OMat) where that lies near the starting structure, and from the starting structure too where the guess goes far. A few collinear magnetic orders are tried wherever a moment survives, and the relaxation keeps the starting symmetry unless such an order lowers it. All this is at 0 K, for perfectly ordered crystals, without zero-point energy, spin–orbit coupling, a Hubbard U or long-range dispersion forces. VASP gives the energies, forces and stresses, and our own optimiser moves the atoms and the cell, with the stress corrected for the finite cutoff."}, "values": {"volume_Å3_per_atom": 21.59, "density_g_per_cm3": 7.13, "formation_energy_eV_per_atom": -0.872, "band_gap_eV": 0.0, "magnetic_order": "antiferromagnetic", "net_spin_moment_μB_per_formula_unit": 0.0, "largest_atomic_spin_moment_μB": 7.03}, "structure": {"cell": {"a": 7.918, "b": 3.828, "c": 5.698}, "sites": [["Gd", "4c", 0.1791, 0.25, 0.1145], ["Si", "4c", 0.0371, 0.25, 0.6268]], "relaxed_in": "PBEsol", "starting_structure": "a measured one from the Crystallography Open Database", "before_relaxation": {"space_group": "Pnma", "cell": {"a": 7.973, "b": 3.858, "c": 5.753}, "sites": [["Gd", "4c", 0.1791, 0.25, 0.1143], ["Si", "4c", 0.0371, 0.25, 0.6269]]}}, "measured": ["Measured at an unlisted temperature: a = 7.973 Å, b = 3.858 Å and c = 5.753 Å (Nagaki and Simon, Acta Crystallographica C, 1990; COD 9007791). The relaxed volume is 2.4% smaller. In the measured cell, the relaxed fractional coordinates put every atom within 0.01 Å of its measured place."], "notes_on_the_results": {"notes": ["Relaxed GdSi: space group Pnma, 8 atoms in the primitive cell, 21.59 Å³ per atom, 7.13 g/cm³", "Neighbours: Gd has 7 Si at 2.95 to 3.15 Å and 6 Gd (4 at 3.61 and 2 at 3.66 Å). Si has 2 Si at 2.47 Å (102° apart) and 7 Gd at 2.95 to 3.15 Å.", "Formation energy: −0.872 eV per atom, from hcp Gd (space group P6_3/mmc, antiferromagnetic in PBEsol, unlike the real metal) and Si (space group Fd-3m).", "Magnetism: undecided, since the lowest states are too close to rank with confidence. One has a net moment of 7.2 μB per formula unit, and the results here are for another, which is antiferromagnetic, with no net moment. Spins are opposed in half of the Gd–Gd pairs at 3.61 Å and in half at 3.66 Å. The moments within atomic spheres, whose radii are about 0.4 of each atom's shortest bond and so grow with it, are Gd ±7.03 μB.", "This is the lowest state found from 13 collinear starts. On the structure relaxed from parallel spins, rougher runs with fewer k-points give the states these energies in meV per Gd, by the share of Gd–Gd pairs that are opposed: this order (half at 3.61 Å, half at 3.67 Å, all at 4.24 Å, none at 5.69 Å and all at 5.74 Å), −7.0; half at 3.61 Å, half at 3.67 Å, none at 4.24 Å, none at 5.69 Å and none at 5.74 Å, −4.2; half at 3.61 Å, half at 3.67 Å, all at 4.24 Å, all at 5.69 Å and none at 5.74 Å, −2.6; half at 3.61 Å, half at 3.67 Å, half at 4.24 Å, none at 5.69 Å and half at 5.74 Å, −1.9; parallel, 0; all at 3.61 Å, none at 3.67 Å, all at 4.24 Å, none at 5.69 Å and all at 5.74 Å, +9.6. With each relaxed and with the full k-points, this state lies 4.9 meV per Gd below parallel spins. The list leaves out further states, from −1.1 up.", "Band gap (PBEsol): none, so it is a metal. The density of states at the Fermi level, averaged over about 0.1 eV, is 0.47 per eV per atom."]}, "run_times": {"this_calculation": ["VASP, PBEsol single point, 10 runs (8 atoms, spin-polarised): from 39 s (140 k-points, light settings) to 2.9 min (288 k-points) on 16 vCPUs (AMD EPYC), summing to 13 min.", "VASP, PBEsol single point, 10 runs (16 atoms, spin-polarised): from 2.5 min (72 k-points, light settings) to 7.8 min (144 k-points) on 32 vCPUs, summing to 44 min.", "The learned potential PET-OMat, finite-difference Hessian to precondition DFT's relaxation, 2 runs: 8 s (8 atoms) and 9 s (16 atoms) on 4 vCPUs (Intel Xeon).", "VASP, PBEsol relaxation (8 atoms, 108 k-points, spin-polarised, 3 steps): 5.1 min on 16 vCPUs (AMD EPYC).", "VASP, PBEsol relaxation (16 atoms, 144 k-points, spin-polarised, 4 steps): 14 min on 32 vCPUs (AMD EPYC).", "VASP, PBEsol single point with band energies (16 atoms, 144 k-points, bands at 127 k-points, spin-polarised): 12 min on 32 vCPUs (AMD EPYC).", "Together these used 42 vCPU-hours."]}}